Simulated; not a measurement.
{"formula": "Y3Pt7Ge2", "space_group": "Cmmm", "property": "relaxed structure and formation energy", "method": {"name": "r²SCAN", "program": "our DFT code", "known_error": "On alloys and other crystals with few anions or none in our tests, it missed measured formation enthalpies by 0.05 eV per atom and volumes by 1.5% on average. Its competing phases and elements may have used any of our builds. Put on one zero, their energies agreed within 0.13 meV per atom in nine of ten, but about one magnetic run in fifty ended in another state."}, "notes": ["A learned potential took the relaxation's first steps, and DFT finished it. No distortion of lower symmetry was looked for, except any that an order of spins or orbitals brings, so the crystal may be unstable against one.", "The values with spin–orbit coupling rest on a further run, with no atom moved. All the others leave it out. In our tests on six compounds, our DFT code and VASP differed by 0.01 eV per atom on average in the coupling's effect on the formation energy.", "The hull is built from a list of measured and predicted phases of these elements, in the same method. Most of those were relaxed by a learned potential and then loosely by DFT, which in a few left the potential's cell as it was.", "In our tests the cohesive energies of 22 transition metals missed by 0.4 eV per atom on average, and a compound carries its elements' errors in proportion.", "The states at the Fermi level are averaged over about 0.1 eV.", "A label such as Y1 counts that element's sites, in the structure's order.", "The formation energy is relative to hcp Y (ferromagnetic in r²SCAN, unlike the real metal; the moments lower that metal by about 40 meV per Y atom), fcc Pt and diamond Ge.", "Our list of phases has no other structure of this formula, so none was compared."], "structure": {"cell": {"a": 4.132, "b": 27.032, "c": 3.985}, "sites": [["Y", "2a", 0, 0, 0], ["Y", "4i", 0, 0.1825, 0], ["Pt", "2c", 0.5, 0, 0.5], ["Pt", "4i", 0, 0.4215, 0], ["Pt", "4j", 0, 0.0802, 0.5], ["Pt", "4j", 0, 0.2804, 0.5], ["Ge", "4j", 0, 0.3691, 0.5]], "relaxed_in": "r²SCAN", "before_relaxation": {"source": "a guess, made by putting other elements into another crystal's structure, and relaxing or resizing it with learned potentials", "space_group": "Cmmm", "cell": {"a": 4.16, "b": 27.095, "c": 3.972}, "sites": [["Y", "2a", 0, 0, 0], ["Y", "4i", 0, 0.1826, 0], ["Pt", "2c", 0.5, 0, 0.5], ["Pt", "4i", 0, 0.4205, 0], ["Pt", "4j", 0, 0.082, 0.5], ["Pt", "4j", 0, 0.2801, 0.5], ["Ge", "4j", 0, 0.3683, 0.5]]}}, "values": {"formation_energy_eV_per_atom": -1.098, "energy_above_hull_meV_per_atom": 0, "cohesive_energy_eV_per_atom": 6.09, "band_gap_eV": 0.0, "states_at_fermi_level_per_eV_per_atom": 0.37, "unenhanced_sommerfeld_coefficient_mJ_per_K2_per_mol_of_atoms": 0.87, "density_g_per_cm3": 13.26, "volume_Å3_per_atom": 18.55, "magnetic_order": "none", "formation_energy_with_spin_orbit_eV_per_atom": -1.066, "band_gap_with_spin_orbit_eV": 0.0, "states_at_fermi_level_with_spin_orbit_per_eV_per_atom": 0.37, "dimensions_of_bonding": 3, "is_polar": false, "nearest_neighbours_Å": {"Pt–Ge": 2.4, "Y–Pt": 2.87}, "neighbours": {"Y1": "12 Pt (4 at 2.87, 4 at 2.94 and 4 at 2.96 Å) [cuboctahedron]", "Y2": "10 Pt at 3.04 to 3.49 Å and 4 Ge at 3.19 Å", "Pt1": "4 Y at 2.87 Å and 8 Pt (4 at 2.91 and 4 at 2.99 Å) [cuboctahedron]", "Pt2 and Pt3": "2 Ge at 2.45 to 2.48 Å (109 to 113° apart), 6 Pt at 2.87 to 2.99 Å and 4 Y (2 at 2.94 to 2.96 and 2 at 3.41 to 3.49 Å)", "Pt4": "1 Ge at 2.40 Å, 2 Pt at 2.64 Å and 6 Y (4 at 3.04 and 2 at 3.31 Å)", "Ge": "5 Pt (1 at 2.40, 2 at 2.45 and 2 at 2.48 Å) and 4 Y at 3.19 Å"}, "shortest_distances_of_other_pairs_Å": {"Y–Y": 3.99, "Ge–Ge": 3.99}, "lowest_mixture_of_other_formulas": [{"formula": "YPt2Ge", "space_group": "Pnma", "share_of_atoms": 0.5, "formation_energy_eV_per_atom": -1.101, "structure_is_by_analogy": true}, {"formula": "Y2Pt6Ge", "space_group": "P-3m1", "share_of_atoms": 0.375, "formation_energy_eV_per_atom": -1.042, "structure_is_by_analogy": true}, {"formula": "YPt2", "space_group": "Cmcm", "share_of_atoms": 0.125, "formation_energy_eV_per_atom": -1.216, "structure_is_from": "our own calculations"}], "energy_above_that_mixture_meV_per_atom": -5}, "notes_on_the_results": {"notes": ["The YPt₂ in the mixture lies 45 meV per atom below a measured form, which is in space group Fd-3m (COD 2310882).", "The relaxed crystal is itself among the listed phases, one built by analogy with a form of Dy₃Pt₇Ge₂.", "No lower state came from starting with parallel spins."]}, "run_times": {"relaxation_and_ground_state": ["The learned potential PET-MAD, first guess at the structure, which DFT may not use (12 atoms): 19 s on 4 vCPUs (AMD EPYC).", "Our DFT code, r²SCAN single point, 5 runs (12 atoms): from 11 s (140 k-points, light settings) to 33 s (384 k-points) on 4 vCPUs (AMD EPYC), summing to 1.7 min.", "Our DFT code, r²SCAN relaxation, 2 runs (12 atoms): 16 s (168 k-points, 5 steps) and 21 s (384 k-points, 4 steps) on 16 vCPUs (AMD EPYC).", "Our DFT code, r²SCAN single point with band energies (12 atoms, 196 k-points, bands at 204 k-points): 17 s on 16 vCPUs (AMD EPYC).", "Our DFT code, r²SCAN single point with density of states (12 atoms, 100 k-points, 800-point k-mesh for the density of states): 14 s on 16 vCPUs (AMD EPYC).", "Our DFT code, r²SCAN+SOC single point with density of states (12 atoms, 100 k-points, 800-point k-mesh for the density of states): 39 s on 16 vCPUs (AMD EPYC).", "Together these used 36 vCPU-minutes."]}}